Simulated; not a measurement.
{"formula": "BaCa2MgZn4", "space_group": "R-3m", "property": "Bader charges", "method": {"name": "r²SCAN, with Bader's analysis of the density", "program": "our DFT code", "known_error": "In our tests on over 100 crystals, our DFT code's and VASP's mean charges of an element differed by 0.01 e in the median, and by about 0.3 e at most, in perchlorates, where our DFT code's match a calculation with all the electrons."}, "notes": ["A Bader charge is not an oxidation state: in a salt it's usually smaller, and in an alloy it also counts how the atoms share the space.", "Our own script averages the atoms' charges, and gives any maximum of the density on a bond between two like atoms of a non-metal or metalloid to those atoms.", "Electrons between the atoms, as in an electride, count as an atom's unless the density has a maximum there."], "structure": {"cell": {"a": 5.032, "c": 29.177}, "sites": [["Ba", "3a", 0, 0, 0], ["Ca", "6c", 0, 0, 0.2283], ["Mg", "3b", 0, 0, 0.5], ["Zn", "6c", 0, 0, 0.1186], ["Zn", "6c", 0, 0, 0.4069]], "relaxed_in": "r²SCAN", "starting_structure": "a calculated one from the Alexandria database"}, "values": {"mean_charges_e": {"Ba": 1.16, "Ca": 1.27, "Mg": 1.21, "Zn": -1.23}, "mean_basin_volumes_Å3": {"Ba": 33.4, "Ca": 15.7, "Mg": 10.6, "Zn": 34.5}}, "ground_state": {"method": "r²SCAN", "program": "our DFT code", "energy_above_hull_meV_per_atom": 126, "magnetic_order": "none"}, "run_times": {"this_property": ["Our DFT code, r²SCAN single point with Bader charges (8 atoms, 400 k-points, spin-polarised): 80 s on 4 vCPUs (Intel Xeon)."]}}